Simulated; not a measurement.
{"formula": "SrGdO(BO3)", "space_group": "Pnma", "property": "relaxed structure and formation energy", "method": {"name": "r²SCAN", "program": "dft", "known_error": "On oxides and halides in our tests, it missed measured formation enthalpies by 0.07 eV per atom and volumes by 1% on average. Its competing phases and elements may have used any of our builds. Put on one zero, their energies agreed within 0.13 meV per atom in nine of ten, but about one magnetic run in fifty ended in another state."}, "notes": ["A learned potential took the relaxation's first steps, and DFT finished it. No distortion of lower symmetry was looked for, except any that an order of spins or orbitals brings, so the crystal may be unstable against one.", "The hull is built from a list of measured and predicted phases of these elements, in the same method. Most of those were relaxed by a learned potential and then loosely by DFT, which in a few left the potential's cell as it was.", "A label such as O1 counts that element's sites, in the structure's order.", "Our list of phases has no other structure of this formula, so none was compared.", "The gap in r²SCAN is typically 20 to 30% too narrow, by our tests.", "r²SCAN can choose the wrong magnetic order, or give one to a crystal that really has none."], "values": {"formation_energy_eV_per_atom": -3.299, "energy_above_hull_meV_per_atom": 0, "cohesive_energy_eV_per_atom": 6.64, "band_gap_eV": 4.53, "gap_is_direct": true, "least_direct_gap_eV": 4.53, "density_g_per_cm3": 5.4, "volume_Å3_per_atom": 14.05, "magnetic_order": "antiferromagnetic", "kind_of_order_is_decided_in_this_method": true, "net_moment_μB_per_formula_unit": 0.0, "dimensions_of_bonding": 3, "is_polar": false, "nearest_neighbours_Å": {"B–O": 1.38, "Gd–O": 2.25, "Sr–O": 2.38}, "neighbours": {"Sr": "7 O (6 at 2.38 to 2.57 and 1 at 2.93 Å)", "Gd": "7 O at 2.25 to 2.66 Å", "B": "3 O (1 at 1.38, 1 at 1.39 and 1 at 1.40 Å)", "O1": "3 Gd (2 at 2.25 and 1 at 2.27 Å) and 1 Sr at 2.38 Å", "O2": "1 B at 1.40 Å, 3 Sr (2 at 2.57 and 1 at 2.93 Å) and 1 Gd at 2.66 Å", "O3": "1 B at 1.38 Å, 2 Gd at 2.48 Å and 1 Sr at 2.53 Å", "O4": "1 B at 1.39 Å, 1 Gd at 2.37 Å and 2 Sr at 2.57 Å"}, "shortest_distances_of_other_pairs_Å": {"Gd–B": 2.91, "Sr–B": 3.15, "Gd–Gd": 3.47, "Sr–Sr": 3.7, "Sr–Gd": 3.76}, "lowest_mixture_of_other_formulas": [{"formula": "Sr3(BO3)2", "space_group": "R-3c", "share_of_atoms": 0.524, "formation_energy_eV_per_atom": -3.097, "structure_is_from": "the Materials Project"}, {"formula": "Gd2O3", "space_group": "Ia-3", "share_of_atoms": 0.238, "formation_energy_eV_per_atom": -3.722, "structure_is_from": "the Materials Project"}, {"formula": "GdBO3", "space_group": "C2/c", "share_of_atoms": 0.238, "formation_energy_eV_per_atom": -3.31, "structure_is_from": "the Materials Project"}], "energy_above_that_mixture_meV_per_atom": -3}, "structure": {"cell": {"a": 10.956, "b": 3.699, "c": 9.707}, "sites": [["Sr", "4c", 0.083, 0.25, 0.1582], ["Gd", "4c", 0.1109, 0.25, 0.5851], ["B", "4c", 0.2063, 0.25, 0.8654], ["O", "4c", 0.0025, 0.25, 0.3859], ["O", "4c", 0.0791, 0.25, 0.8569], ["O", "4c", 0.2618, 0.25, 0.9927], ["O", "4c", 0.274, 0.25, 0.7449]], "relaxed_in": "r²SCAN", "before_relaxation": {"source": "a guess, made by putting other elements into another crystal's structure, and relaxing or resizing it with learned potentials", "space_group": "Pnma", "cell": {"a": 10.913, "b": 3.704, "c": 9.741}, "sites": [["Sr", "4c", 0.0825, 0.25, 0.1582], ["Gd", "4c", 0.1113, 0.25, 0.5843], ["B", "4c", 0.2066, 0.25, 0.8647], ["O", "4c", 0.0025, 0.25, 0.3863], ["O", "4c", 0.0787, 0.25, 0.8559], ["O", "4c", 0.2622, 0.25, 0.9919], ["O", "4c", 0.2746, 0.25, 0.7442]]}}, "notes_on_the_results": {"notes": ["Through its 7 O, Sr shares edges with 4 Sr, 4 Gd and 1 B, and corners with 2 Gd and 4 B. Through its 7 O, Gd shares edges with 4 Sr, 4 Gd and 1 B, and corners with 2 Sr and 2 B. Through its 3 O, B shares edges with 1 Sr and 1 Gd, and corners with 4 Sr and 2 Gd.", "The formation energy is relative to fcc Sr (ferromagnetic in r²SCAN, unlike the real metal; the moments lower that metal by about 8 meV per Sr atom), ferromagnetic hcp Gd, α-rhombohedral B and O₂ molecules.", "The relaxed crystal is itself among the listed phases, one built by analogy with a form of CaYBO₄.", "The band gap is direct, at Γ."]}, "run_times": {"relaxation_and_ground_state": ["The learned potential PET-OMat, first guess at the structure, which DFT may not use (28 atoms): 13 s on 4 vCPUs (AMD EPYC).", "r²SCAN single point, 8 runs (28 atoms, spin-polarised): from 17 s (16 k-points, light settings) to 25 s (20 k-points, light settings) on 4 vCPUs (Intel Xeon), summing to 2.8 min.", "r²SCAN single point, 8 runs (spin-polarised): from 11 s (56 atoms, 12 k-points, light settings) to 72 s (28 atoms, 96 k-points) on 16 vCPUs (Intel Xeon), summing to 3.9 min.", "r²SCAN relaxation (28 atoms, 24 k-points, spin-polarised, 6 steps): 27 s on 16 vCPUs (Intel Xeon).", "r²SCAN single point with band energies, 2 runs (28 atoms, 96 k-points, spin-polarised): 51 s (bands at 4 k-points) and 96 s (bands at 66 k-points) on 16 vCPUs (Intel Xeon).", "Together these used 2.0 vCPU-hours."]}}